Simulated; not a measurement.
{"formula": "SiO2", "space_group": "R-3m", "property": "Bader charges", "method": {"name": "r²SCAN, with Bader's analysis of the density", "program": "our DFT code", "known_error": "In our tests on over 100 crystals, our DFT code's and VASP's mean charges of an element differed by 0.01 e in the median, and by about 0.3 e at most, in perchlorates, where our DFT code's match a calculation with all the electrons."}, "notes": ["A Bader charge is not an oxidation state: in a salt it's usually smaller, and in an alloy it also counts how the atoms share the space.", "Our own script averages the atoms' charges, and gives any maximum of the density on a bond between two like atoms of a non-metal or metalloid to those atoms.", "The remaining notes are on the crystal's structure and ground state.", "The gap in r²SCAN is typically 20 to 30% too narrow, by our tests."], "caution": "The crystal's structure or ground state is in some doubt; see the notes after the results.", "structure": {"cell": {"a": 13.601, "c": 14.837}, "sites": [["Si", "36i", 0.0001, 0.2287, 0.1043], ["O", "18f", 0.2624, 0, 0], ["O", "18g", 0.3527, 0, 0.5], ["O", "18h", 0.099, 0.901, 0.8788], ["O", "18h", 0.1201, 0.8799, 0.1304]], "relaxed_in": "r²SCAN", "starting_structure": "a calculated one from the Materials Project"}, "values": {"mean_charges_e": {"Si": 3.37, "O": -1.68}, "mean_basin_volumes_Å3": {"Si": 2.7, "O": 18.3}}, "ground_state": {"method": "r²SCAN", "program": "our DFT code", "energy_above_hull_meV_per_atom": 21, "magnetic_order": "none"}, "notes_on_the_results": {"notes": ["The basins leave out 41% of the cell, where the density is under 0.001 electrons per bohr³.", "The remaining notes are on the crystal's structure and ground state.", "The crystal lies 21 meV per atom above another structure of this formula, a measured one (COD 9005017) in space group P3_221."]}, "run_times": {"this_property": ["Our DFT code, r²SCAN single point with Bader charges (36 atoms, 54 k-points): 29 s on 16 vCPUs (AMD EPYC)."]}}